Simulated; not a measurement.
{"formula": "MgGeF6", "space_group": "P312", "property": "electric field gradients and quadrupole couplings", "method": {"name": "r²SCAN", "program": "dft", "known_error": "In our tests on 74 crystals, 83 quadrupole couplings of various elements lay typically 10% from the measured ones, and within 25% four times in five, though small ones can be far off."}, "notes": ["The gradients are for atoms at rest. Vzz is the tensor's principal value of largest size. A coupling is the size of eQVzz/h, for the isotope's tabulated quadrupole moment Q (Stone, IAEA, INDC(NDS)-0833, 2021).", "The remaining notes are on the crystal's structure and ground state.", "The gap of a halide in r²SCAN is typically 25 to 35% too narrow, by our tests."], "caution": "The crystal's structure or ground state is in some doubt; see the notes after the results.", "structure": {"cell": {"a": 4.762, "c": 4.491}, "sites": [["Mg", "1a", 0, 0, 0], ["Ge", "1d", "1/3", "2/3", 0.5], ["F", "6l", 0.0328, 0.3533, 0.2654]], "relaxed_in": "r²SCAN", "starting_structure": "a calculated one from the Alexandria database"}, "values": {"sites": {"Mg": {"Vzz_1e21_V_per_m2": -0.42, "asymmetry": 0.0, "Vzz_axis": "along c", "isotope": "25Mg", "quadrupole_coupling_size_MHz": 2.01, "highest_NQR_line_MHz": 0.604}, "Ge": {"Vzz_1e21_V_per_m2": -0.97, "asymmetry": 0.0, "isotope": "73Ge", "quadrupole_coupling_size_MHz": 4.58, "highest_NQR_line_MHz": 0.764}, "F": {"Vzz_1e21_V_per_m2": 15.1, "asymmetry": 0.16}}}, "ground_state": {"method": "r²SCAN", "program": "dft", "energy_above_hull_meV_per_atom": 23, "magnetic_order": "none"}, "notes_on_the_results": {"notes": ["The remaining notes are on the crystal's structure and ground state.", "The crystal lies 23 meV per atom above another structure of this formula, one built by analogy with a form of MgSnF₆, in space group R-3."]}, "run_times": {"this_property": ["r²SCAN single point with electric field gradients (8 atoms, 576 k-points): 9 s on 4 vCPUs (AMD EPYC)."]}}